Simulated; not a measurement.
{"formula": "CdZnCl4", "space_group": "C2/m", "property": "spin–orbit splittings at the band edges", "method": {"name": "r²SCAN with spin–orbit coupling", "program": "dft", "known_error": "In our tests on 11 semiconductors with no atom heavier than tellurium, r²SCAN's split-off energies were typically 5% under the measured ones (in Carrier and Wei, arXiv:cond-mat/0403409), while its gaps are usually too narrow, and its spin splittings have had only one test against measurement (Sakano et al., arXiv:1205.3005)."}, "notes": ["The bands, and so the gap, were made self-consistent with spin–orbit coupling, with no atom moved.", "The crystal has an inversion, which with time reversal keeps every level twofold, so no band's spins are split.", "Coordinates of k are in the reciprocal axes of the conventional cell.", "The remaining notes are on the crystal's structure and ground state.", "The gap of a halide in r²SCAN+rVV10 is typically 25 to 35% too narrow, by our tests."], "caution": "Some of these results are doubtful; see the notes after them.", "values": {"r²SCAN_gap_without_the_coupling_eV": 4.49, "r²SCAN_gap_with_the_coupling_eV": 4.47, "valence_top_at": "zone-boundary point k = (1, 0, 0)", "conduction_bottom_at": "Γ", "valence_spin_splitting_meV": 0, "valence_spin_splitting_coefficient_α_eV_Å": 0, "conduction_spin_splitting_meV": 0, "conduction_spin_splitting_coefficient_α_eV_Å": 0}, "structure": {"cell": {"a": 13.22, "b": 3.674, "c": 6.416, "beta": 118.45}, "sites": [["Cd", "2a", 0, 0, 0], ["Zn", "2d", 0, 0.5, 0.5], ["Cl", "4i", 0.119, 0, 0.7688], ["Cl", "4i", 0.3787, 0, 0.6928]], "relaxed_in": "r²SCAN+rVV10", "starting_structure": "a calculated one from the Alexandria database"}, "ground_state": {"method": "r²SCAN+rVV10", "program": "dft", "energy_above_hull_meV_per_atom": 22, "magnetic_order": "none"}, "notes_on_the_results": {"notes": ["Without the coupling, the valence edge at the zone-boundary point k = (1, 0, 0) has three levels within 126 meV. With it, the second pair of levels there lies 56 meV lower than the first, and the third 138 meV lower. The closest fit to one threefold level has a split-off energy of 52 meV, with the reverse of the coupling's sign in p orbitals. That doesn't count as a value, since unrelated levels can fit an energy so far under their spread by chance.", "Without the coupling, the conduction edge isn't a threefold level that lies clear of the other bands, so it gets no split-off energy."]}, "run_times": {"this_property": ["r²SCAN single point, 2 runs (6 atoms): 6 s (72 k-points) and 14 s (288 k-points) on 4 vCPUs (Intel Xeon).", "r²SCAN single point with band energies, 2 runs (6 atoms, 72 k-points): 10 s (bands at 48 k-points) and 15 s (bands at 112 k-points) on 4 vCPUs (Intel Xeon).", "r²SCAN+SOC single point with band energies (6 atoms, 72 k-points, with a search for the band edges over many further k-points): 8 s on 16 vCPUs (Intel Xeon).", "Together these used 5.1 vCPU-minutes."]}}